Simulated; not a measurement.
{"material": "amorphous Sb₁₇Te₈₃", "family": "selector and phase-change alloys", "design": {"base": "Te", "second": "Sb", "second_percent": 17, "third": null, "third_percent": 0, "fourth": null, "fourth_percent": 0}, "nominal_atomic_percent": {"Sb": 17.0, "Te": 83.0}, "method": "One cell of this glass. A learned potential (a NEP) made a melt of about 100 atoms at 1400 K. The DFT code then cooled it on r²SCAN+rVV10's own forces, from 1200 to 300 K at 14 K/ps under 0.3 GPa, at Γ, with large-core PAW datasets, a cutoff of 300 eV, a smearing of 0.15 eV, steps of 12 fs and a loose convergence of the electrons. It then relaxed the atoms and the volume at 0 K, with its usual datasets. One cell's values scatter about the glass's. The load was chosen to bring six trial glasses near their measured densities when a learned potential cooled them. So fast a quench leaves more disorder than a real glass has, and the composition may really crystallise or unmix. The DFT code calculated the cells in r²SCAN+rVV10 at Γ, without spin. A cell counts as relaxed if no force is over 0.15 eV/Å. A learned potential proposes how the ions follow a strain or a field, and directions in which it slides are pinned. That can leave one cell's modulus a fifth too high. The moduli are Voigt's averages, an upper bound. Neighbours are counted within 0.4 Å of the sum of their covalent radii but not across four-membered rings, and their means are over the atoms. The mean bond length averages each kind of bond's median. The formation energy is from the elements' crystals, in the same build and at the same cutoff but on their own k-meshes, with no correction. The electrons' responses are plain r²SCAN's. ε∞ and the Born charges are by perturbation theory, on a shifted 2×2×2 mesh. The spectrum is the DFT code's, of independent electrons on a 2×2×2 mesh, with the empty bands raised by HSE06's shift. Tauc's line is fitted where α is 100,000 to 400,000 per cm. The index is at 1550 nm, from that spectrum alone. The index leaves out the defects' absorption, below the Tauc gap or under 0.25 eV in r²SCAN. From that cut up to the foot of the range of Tauc's fit, or to 0.2 eV above the cut if that is higher, ε₂ is capped by a curve of Tauc's form, (1 − cut/E)², which is scaled to meet the spectrum there, so that ε₂ falls to zero with no step. That shape is a choice. The cut, and the share of ε₂ that the cap keeps, are the whole glass's. A nearly gapless cell's index can be a fifth from the others'. In plain r²SCAN this cell's gap is 0.26 eV at Γ, but 0.06 eV on the spectrum's mesh, so a gap at Γ overstates its band gap.", "check_against_measurements": "None of these values has been checked against measurements.", "atoms_in_the_cell": {"Sb": 16, "Te": 81}, "density_g_per_cm3": 5.679, "youngs_modulus_gpa": null, "mean_coordination": 2.309, "mean_bond_length_angstrom": 2.837, "formation_energy_ev_per_atom": 0.074, "refractive_index": 4.726, "tauc_gap_ev": 0.698, "bulk_modulus_gpa": null, "shear_modulus_gpa": null, "hse06_gap_between_levels_at_gamma_ev": 0.353, "failures": ["It gave no response to a field. Its gap in r²SCAN is under 0.25 eV, at Γ or on a 2×2×2 mesh, which is too narrow for a response to a field."], "structure_relaxed_by_dft": {"cubic_cell_side_angstrom": 15.315, "positions_angstrom": {"Sb": [[3.617, 2.571, 3.891], [10.372, 4.554, 5.688], [4.418, 5.582, 8.526], [9.189, 2.839, 14.956], [5.76, 11.641, 5.825], [8.427, 9.83, 4.876], [8.223, 7.069, 1.928], [9.904, 0.059, 12.051], [14.245, 13.159, 2.881], [7.923, 11.128, 0.985], [12.763, 2.089, 3.767], [0.878, 12.653, 6.474], [13.688, 6.448, 4.121], [5.704, 13.353, 11.05], [12.977, 4.439, 14.817], [8.067, 7.512, 8.042]], "Te": [[0.496, 7.109, 0.396], [7.369, 1.093, 12.84], [1.207, 2.978, 5.528], [9.982, 14.249, 8.387], [7.342, 3.462, 11.379], [3.695, 1.443, 10.829], [12.489, 3.341, 7.171], [5.793, 0.485, 7.384], [4.004, 1.12, 14.302], [0.126, 13.55, 12.391], [13.404, 13.189, 9.375], [3.547, 11.689, 14.539], [2.663, 3.558, 14.693], [13.462, 8.93, 5.342], [1.204, 1.932, 1.281], [6.415, 5.809, 4.554], [3.387, 14.758, 4.377], [13.027, 13.646, 13.699], [12.06, 0.374, 1.605], [9.6, 8.913, 0.101], [7.542, 9.133, 13.408], [6.198, 6.828, 14.18], [3.79, 4.335, 11.486], [9.947, 8.021, 10.161], [11.395, 5.649, 10.598], [2.958, 13.826, 10.607], [4.197, 5.367, 2.944], [10.269, 10.802, 6.957], [0.113, 1.77, 9.364], [12.693, 10.048, 11.307], [13.476, 12.5, 5.519], [13.207, 7.362, 1.422], [14.688, 3.944, 1.738], [2.376, 7.348, 9.25], [15.31, 10.206, 2.659], [10.27, 7.989, 3.638], [6.338, 9.154, 2.433], [1.082, 9.506, 12.059], [10.699, 4.568, 1.309], [15.123, 0.52, 3.845], [3.537, 10.162, 8.566], [7.813, 10.62, 8.841], [9.189, 12.074, 3.342], [8.523, 4.65, 7.757], [12.349, 1.786, 13.937], [9.541, 1.41, 9.489], [14.194, 7.745, 11.664], [0.226, 11.427, 8.965], [1.456, 5.656, 6.326], [12.13, 10.979, 13.827], [5.735, 2.876, 5.901], [5.66, 10.511, 10.849], [6.407, 6.765, 10.165], [5.77, 13.572, 3.671], [4.068, 12.922, 7.821], [3.295, 7.891, 12.244], [1.688, 9.856, 6.224], [5.646, 13.43, 13.907], [8.96, 5.046, 13.024], [5.182, 7.51, 6.344], [0.125, 3.028, 12.967], [2.659, 1.99, 8.225], [9.279, 2.058, 4.729], [14.308, 15.196, 7.659], [13.307, 5.691, 8.477], [3.774, 10.164, 4.362], [3.841, 8.026, 15.095], [9.305, 12.828, 10.872], [9.28, 0.206, 1.527], [9.61, 13.606, 14.8], [1.697, 12.463, 3.08], [0.672, 9.868, 15.216], [11.762, 8.382, 7.58], [6.84, 3.694, 1.045], [13.014, 2.719, 11.332], [5.599, 1.275, 1.291], [1.197, 6.617, 3.741], [1.368, 13.312, 14.912], [11.265, 0.337, 5.568], [1.081, 4.873, 11.02], [7.792, 14.238, 6.326]]}}, "notes_on_the_results": {"why_null": "Values of youngs_modulus_gpa, bulk_modulus_gpa and shear_modulus_gpa that aren't known to be sound are left out."}, "run_times": ["melt and quench on a learned NEP in LAMMPS, and an anneal on PET-MAD-S 1.6, of which only 4 hot melts are used here, 6 runs (97 to 104 atoms): 855 to 1,408 s each on 4 vCPUs (AMD EPYC).", "r²SCAN+rVV10 dynamics in the DFT code, for one of a quench's four stages, 16 runs (97 to 104 atoms): 2,327 to 5,520 s each on 16 vCPUs (AMD EPYC, Intel Xeon).", "r²SCAN+rVV10 relaxation, 4 runs (97 to 104 atoms): 147 to 753 s each on 8 vCPUs (Intel Xeon).", "r²SCAN+rVV10 elastic constants in the DFT code, with the ions' moves proposed by the learned potential PET-MAD-S 1.6, 4 runs (97 to 104 atoms): 186 to 306 s each on 16 vCPUs (Intel Xeon).", "r²SCAN optical spectrum and HSE06 levels in the DFT code, 4 runs (97 to 104 atoms): 165 to 238 s each on 16 vCPUs (AMD EPYC, Intel Xeon).", "r²SCAN response to a field in the DFT code, 2 runs (97 to 104 atoms): 1,164 to 1,264 s each on 16 vCPUs (AMD EPYC, Intel Xeon).", "r²SCAN+rVV10 force constants in the DFT code, along moves proposed by the learned potential PET-MAD-S 1.6, 2 runs (97 to 104 atoms): 134 to 149 s each on 16 vCPUs (AMD EPYC, Intel Xeon)."]}